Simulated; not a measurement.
{"formula": "Ga2AlCrSe6", "space_group": "C2/c", "property": "orbital make-up of the electronic states", "method": {"name": "r²SCAN, with Löwdin's projections of the states", "program": "our DFT code", "known_error": "In our tests on 61 crystals, our DFT code and VASP agreed within 0.05 eV on a centre and 1 point on a share nine times in ten, but another choice of orbitals often changes a share by 10 to 60% of itself, and typically moves a centre by 0.1 eV, or by 0.3 for an early metal's d and 0.7 for a metal's p."}, "notes": ["Our DFT code projects the states on free atoms' orbitals, made orthogonal by Löwdin's method, and our own script averages over energy, so counts and shares are approximate.", "A shell's centre is the mean energy of the middle 80% of its filled states, over all its element's atoms, and its marks are the means around their 10% and 90% points. Its count includes its share of the bonds, so a formally empty shell has one too.", "Energies are from the valence-band top, and states are counted down to −17 eV. A shell may have gaps between its marks, so its centre is a mean and needn't be a level. Weight in a distant band can pull a mark far out, and the centre too.", "The shares of the highest filled and the lowest empty state are means over any states that are degenerate with them. Those within 0.3 eV can differ, since a flatter band nearby can outweigh that state.", "The rest of the states lies in shells that aren't named, such as most elements' outer s, or in no orbital, as between the atoms. Most metals' empty p shells aren't projected on, so their neighbours' counts and shares take in part of that weight.", "These states are calculated without spin–orbit coupling, which would split Se 4p.", "The remaining notes are on the crystal's structure and ground state.", "r²SCAN can choose the wrong magnetic order, or give one to a crystal that really has none."], "caution": "The crystal's structure or ground state is in some doubt; see the notes after the results.", "values": {"filled_shells": {"Ga 4s": {"electrons_per_atom": 1.0, "centre_eV": -7.66, "lower_mark_eV": -13.7, "upper_mark_eV": -4.2}, "Ga 4p": {"electrons_per_atom": 1.7, "centre_eV": null, "lower_mark_eV": null, "upper_mark_eV": -2.0}, "Al 3p": {"electrons_per_atom": 1.8, "centre_eV": null, "lower_mark_eV": null, "upper_mark_eV": -2.2}, "Cr 3d": {"electrons_per_atom": 4.7, "centre_eV": -2.38, "lower_mark_eV": -4.6, "upper_mark_eV": -1.3}, "Se 4p": {"electrons_per_atom": 4.5, "centre_eV": -2.9, "lower_mark_eV": -5.9, "upper_mark_eV": -0.8}}, "shares_within_0.3_eV_of_the_valence_band_top_percent": {"Se 4p": 91, "Cr 3d": 3, "Ga 4p": 1, "Al 3p": 1, "Ga 4s": 1, "the rest": 3}, "shares_within_0.3_eV_of_the_conduction_band_bottom_percent": {"Cr 3d": 50, "Se 4p": 29, "Ga 4p": 5, "Ga 4s": 4, "Al 3p": 1, "the rest": 11}, "shares_of_the_highest_filled_state_percent": {"Se 4p": 92, "Cr 3d": 3, "Al 3p": 1, "Ga 4s": 1, "the rest": 3}, "shares_of_the_lowest_empty_state_percent": {"Cr 3d": 53, "Se 4p": 21, "Ga 4s": 6, "Ga 4p": 5, "Al 3p": 1, "the rest": 13}}, "structure": {"cell": {"a": 12.277, "b": 11.283, "c": 6.539, "beta": 100.63}, "sites": [["Ga", "8f", 0.1814, 0.0936, 0.2971], ["Al", "4e", 0, 0.7589, 0.25], ["Cr", "4e", 0, 0.4116, 0.25], ["Se", "8f", 0.1103, 0.4137, 0.6224], ["Se", "8f", 0.1228, 0.2676, 0.1004], ["Se", "8f", 0.1291, 0.091, 0.6302]], "relaxed_in": "r²SCAN", "starting_structure": "a calculated one from the Alexandria database"}, "ground_state": {"method": "r²SCAN", "program": "our DFT code", "energy_above_hull_meV_per_atom": 79, "magnetic_order": "antiferromagnetic"}, "notes_on_the_results": {"notes": ["Part of Ga 4p lies far down, among the s bands, which pull its lower mark down to −13.4 eV, and can pull its centre too, which comes out at −5.99 eV, so neither is given as a value.", "Part of Al 3p lies far down, among the s bands, which pull its lower mark down to −13.6 eV, and can pull its centre too, which comes out at −6.78 eV, so neither is given as a value.", "The remaining notes are on the crystal's structure and ground state.", "Without a U, the gap in r²SCAN of a compound with moments on an open d shell can be several times too narrow."]}, "run_times": {"this_property": ["Our DFT code, r²SCAN single point with density of states (40 atoms, 45 k-points, 225-point k-mesh for the density of states, spin-polarised): 6.6 min on 16 vCPUs (AMD EPYC)."]}}